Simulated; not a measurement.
{"series": "The ions of Rh(MeCp)L (L neutral), in the gas", "what_changes": "the ligand L", "about": "These values are gathered from the members' own records, and the series may have further members that aren't given here. A pair of members is compared in the methods that have both. The methods disagree on it if two put it in opposite orders, each by more than any stated margin, and it's otherwise too close to tell if one is within that margin. Signs are counted likewise. A percentage is null where the mean size is within the margin. Agreement between methods doesn't show that they're right.", "quantities": [{"quantity": "the vertical ionisation energy, in eV", "methods_and_checks": ["Single points in PySCF, in a triple-zeta basis with diffuse functions (quadruple zeta for CCSD(T)), on ωB97X-D3(BJ) structures, with a shared spin–orbit shift and, unless the value is vertical, zero-point energy. A member may never have been made. The check that follows covers only the members that are marked as within it. On 24 measured vertical ionisation energies of transition metals' compounds (d⁰ and d¹⁰ halides and oxides, metallocenes and two carbonyls), ωB97M-V is off by a mean of 0.22 eV (2.3%), which passes the limit of 5% that was set beforehand, as do its trends."], "members": [{"member": "Rh(MeCp)(cod) (L = cod, 1,5-cyclooctadiene)", "ωB97M-V": 6.95, "PBE0-D3(BJ)": 6.82, "r²SCAN-D4": 6.77, "B2GP-PLYP-D3(BJ)": 6.94}, {"member": "Rh(MeCp)(C4H6) (L = C4H6, butadiene)", "ωB97M-V": 7.19, "PBE0-D3(BJ)": 7.08, "r²SCAN-D4": 7.02, "B2GP-PLYP-D3(BJ)": 7.17}, {"member": "Rh(MeCp)(C2H4) (L = C2H4, ethylene)", "ωB97M-V": 6.83, "PBE0-D3(BJ)": 6.73, "r²SCAN-D4": 6.67, "B2GP-PLYP-D3(BJ)": 6.87}, {"member": "Rh(MeCp)(CO) (L = CO, carbonyl)", "note": "The triplet of Rh(MeCp)(CO) lies too close to its singlet to be sure of its spin.", "ωB97M-V": 6.83, "PBE0-D3(BJ)": 6.76, "r²SCAN-D4": 6.73, "B2GP-PLYP-D3(BJ)": 6.89}], "agreement": {"margin": 0.05, "all methods": {"on_each_member's_sign": {"agree": 4, "disagree": 0}, "on_each_pair's_order": {"agree": 4, "disagree": 0, "too_close_to_tell": 2}}, "PBE0-D3(BJ) against ωB97M-V": {"on_each_member's_sign": {"agree": 4, "disagree": 0}, "on_each_pair's_order": {"agree": 5, "disagree": 0, "too_close_to_tell": 1}, "mean_difference": -0.103, "mean_absolute_difference_as_percent_of_the_mean_size": 1.5, "mean_absolute_difference_in_changes_between_members_as_percent_of_their_mean_size": 15.8}, "r²SCAN-D4 against ωB97M-V": {"on_each_member's_sign": {"agree": 4, "disagree": 0}, "on_each_pair's_order": {"agree": 4, "disagree": 0, "too_close_to_tell": 2}, "mean_difference": -0.153, "mean_absolute_difference_as_percent_of_the_mean_size": 2.2, "mean_absolute_difference_in_changes_between_members_as_percent_of_their_mean_size": 20.8}, "B2GP-PLYP-D3(BJ) against ωB97M-V": {"on_each_member's_sign": {"agree": 4, "disagree": 0}, "on_each_pair's_order": {"agree": 4, "disagree": 0, "too_close_to_tell": 2}, "mean_difference": 0.0175, "mean_absolute_difference_as_percent_of_the_mean_size": 0.5, "mean_absolute_difference_in_changes_between_members_as_percent_of_their_mean_size": 24.2}}}, {"quantity": "the adiabatic ionisation energy, in eV", "methods_and_checks": ["Single points in PySCF, in a triple-zeta basis with diffuse functions (quadruple zeta for CCSD(T)), on ωB97X-D3(BJ) structures, with a shared spin–orbit shift and, unless the value is vertical, zero-point energy. A member may never have been made. Each ion has the lowest form that any start reached. Other isomers weren't searched for, and may lie lower. The check that follows covers only the members that are marked as within it. On 23 measured adiabatic ionisation energies of transition metals' compounds (small oxides, carbonyls, Cp compounds and three monofluorides), ωB97M-V is off by a mean of 0.22 eV (2.9%), which passes the limit of 5% that was set beforehand, as do its trends."], "members": [{"member": "Rh(MeCp)(cod) (L = cod, 1,5-cyclooctadiene)", "ωB97M-V": 6.4, "PBE0-D3(BJ)": 6.38, "r²SCAN-D4": 6.38, "B2GP-PLYP-D3(BJ)": 6.62}, {"member": "Rh(MeCp)(C4H6) (L = C4H6, butadiene)", "ωB97M-V": 6.66, "PBE0-D3(BJ)": 6.6, "r²SCAN-D4": 6.56, "B2GP-PLYP-D3(BJ)": 6.72}, {"member": "Rh(MeCp)(C2H4) (L = C2H4, ethylene)", "ωB97M-V": 6.47, "PBE0-D3(BJ)": 6.44, "r²SCAN-D4": 6.43, "B2GP-PLYP-D3(BJ)": 6.57}, {"member": "Rh(MeCp)(CO) (L = CO, carbonyl)", "note": "The triplet of Rh(MeCp)(CO) lies too close to its singlet to be sure of its spin.", "ωB97M-V": 6.59, "PBE0-D3(BJ)": 6.6, "r²SCAN-D4": 6.64, "B2GP-PLYP-D3(BJ)": 6.75}], "agreement": {"margin": 0.05, "all methods": {"on_each_member's_sign": {"agree": 4, "disagree": 0}, "on_each_pair's_order": {"agree": 4, "disagree": 1, "too_close_to_tell": 1}}, "PBE0-D3(BJ) against ωB97M-V": {"on_each_member's_sign": {"agree": 4, "disagree": 0}, "on_each_pair's_order": {"agree": 5, "disagree": 0, "too_close_to_tell": 1}, "mean_difference": -0.025, "mean_absolute_difference_as_percent_of_the_mean_size": 0.5, "mean_absolute_difference_in_changes_between_members_as_percent_of_their_mean_size": 24.4}, "r²SCAN-D4 against ωB97M-V": {"on_each_member's_sign": {"agree": 4, "disagree": 0}, "on_each_pair's_order": {"agree": 4, "disagree": 1, "too_close_to_tell": 1}, "mean_difference": -0.0275, "mean_absolute_difference_as_percent_of_the_mean_size": 0.8, "mean_absolute_difference_in_changes_between_members_as_percent_of_their_mean_size": 52.2}, "B2GP-PLYP-D3(BJ) against ωB97M-V": {"on_each_member's_sign": {"agree": 4, "disagree": 0}, "on_each_pair's_order": {"agree": 4, "disagree": 0, "too_close_to_tell": 2}, "mean_difference": 0.135, "mean_absolute_difference_as_percent_of_the_mean_size": 2.1, "mean_absolute_difference_in_changes_between_members_as_percent_of_their_mean_size": 60.0}}}, {"quantity": "the adiabatic electron affinity, in eV", "methods_and_checks": ["Single points in PySCF, in a triple-zeta basis with diffuse functions (quadruple zeta for CCSD(T)), on ωB97X-D3(BJ) structures, with a shared spin–orbit shift and, unless the value is vertical, zero-point energy. A member may never have been made. Each ion has the lowest form that any start reached. Other isomers weren't searched for, and may lie lower. The check that follows covers only the members that are marked as within it. On 36 measured adiabatic electron affinities of transition metals' compounds (mostly oxides and carbonyls, with only two halides), ωB97M-V is off by a mean of 0.20 eV (9.8%), which passes the limit of 12% that was set beforehand, as do its trends."], "members": [{"member": "Rh(MeCp)(cod) (L = cod, 1,5-cyclooctadiene)", "note": "In ωB97M-V the anion lies above the neutral and a free electron, so it's at best metastable.", "ωB97M-V": -0.3, "PBE0-D3(BJ)": -0.33, "r²SCAN-D4": -0.2, "B2GP-PLYP-D3(BJ)": -0.42}, {"member": "Rh(MeCp)(C4H6) (L = C4H6, butadiene)", "note": "Rh(MeCp)(C4H6)⁻ has 1 stretched or broken Rh–C bond (3.75 Å). So this value isn't comparable with an intact ion's. In ωB97M-V the anion lies above the neutral and a free electron, so it's at best metastable.", "ωB97M-V": -0.25, "PBE0-D3(BJ)": -0.32}, {"member": "Rh(MeCp)(C2H4) (L = C2H4, ethylene)", "ωB97M-V": 0.96, "PBE0-D3(BJ)": 0.92, "r²SCAN-D4": 0.97, "B2GP-PLYP-D3(BJ)": 0.84}, {"member": "Rh(MeCp)(CO) (L = CO, carbonyl)", "note": "The triplet of Rh(MeCp)(CO) lies too close to its singlet to be sure of its spin.", "ωB97M-V": 1.36, "PBE0-D3(BJ)": 1.42, "r²SCAN-D4": 1.55, "B2GP-PLYP-D3(BJ)": 1.53}]}, {"quantity": "the peak of the total cross section for ionisation by electrons, in Å²", "methods_and_checks": ["The binary-encounter-Bethe (BEB) model, on PySCF's Hartree–Fock orbitals with its threshold moved to DFT's ionisation energy, or on G₀W₀'s levels from ωB97X-D3(BJ). Both have core potentials beyond Ne. On 1 measured peak cross section of a transition metal's compound, BEB on Hartree–Fock's levels is off by 0.30 Å² (2.0%), but that is too few to judge."], "members": [{"member": "Rh(MeCp)(cod) (L = cod, 1,5-cyclooctadiene)", "BEB on Hartree–Fock's levels": 38.1, "BEB on G₀W₀'s levels": 45.5}, {"member": "Rh(MeCp)(C4H6) (L = C4H6, butadiene)", "BEB on Hartree–Fock's levels": 28.3, "BEB on G₀W₀'s levels": 33.7}, {"member": "Rh(MeCp)(C2H4) (L = C2H4, ethylene)", "BEB on Hartree–Fock's levels": 24.5, "BEB on G₀W₀'s levels": 29.1}, {"member": "Rh(MeCp)(CO) (L = CO, carbonyl)", "note": "The triplet of Rh(MeCp)(CO) lies too close to its singlet to be sure of its spin.", "BEB on Hartree–Fock's levels": 21.5, "BEB on G₀W₀'s levels": 25.5}], "agreement": {"BEB on G₀W₀'s levels against BEB on Hartree–Fock's levels": {"on_each_member's_sign": {"agree": 4, "disagree": 0}, "on_each_pair's_order": {"agree": 6, "disagree": 0}, "mean_difference": 5.35, "mean_absolute_difference_as_percent_of_the_mean_size": 19.0, "mean_absolute_difference_in_changes_between_members_as_percent_of_their_mean_size": 20.5}}}, {"quantity": "the mean static electronic polarisability, in Å³", "methods_and_checks": ["ωB97M-V without its VV10 term, in PySCF, with all electrons in x2c-TZVPPall and diffuse functions. The polarisability is the electronic part alone, from the dipole in small static fields. The check that follows covers only the members that are marked as within it. On 16 measured polarisabilities (of hydrides, halides, three metallocenes and OsO4), ωB97M-V is off by a mean of 0.31 Å³ (3.6%), which passes the limit of 6% that was set beforehand, as do its trends."], "members": [{"member": "Rh(MeCp)(cod) (L = cod, 1,5-cyclooctadiene)", "ωB97M-V": 27.7}, {"member": "Rh(MeCp)(C4H6) (L = C4H6, butadiene)", "ωB97M-V": 21.6}, {"member": "Rh(MeCp)(C2H4) (L = C2H4, ethylene)", "ωB97M-V": 18.6}, {"member": "Rh(MeCp)(CO) (L = CO, carbonyl)", "note": "The triplet of Rh(MeCp)(CO) lies too close to its singlet to be sure of its spin.", "ωB97M-V": 17.2}]}]}